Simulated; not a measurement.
{"formula": "BaSrCu3", "space_group": "P3m1", "property": "one free layer's structure and bands, and the energy to peel it off the crystal", "method": {"name": "r²SCAN+rVV10", "program": "dft", "known_error": "Layers with moments or a Hubbard U are all but untested against measurement, and in our tests of r²SCAN+rVV10 on others its exfoliation energies lay within the wide scatter of measurements for three crystals and 35% under the one measurement for a fourth, and of gapless layers only graphene has been compared, whose work function it put 0.3 eV too low."}, "notes": ["The layer is polar, so its work functions are for its lower face and then its upper one, by the heights in its structure.", "The layer's values leave out spin–orbit coupling.", "r²SCAN can give a metal moments that the real one lacks, so the layer's may be false, and so may the bands that it has with them.", "The layer was relaxed with about 14 Å of vacuum between its images, keeping its symmetry, and wasn't tested for distortions or unstable vibrations. Its cell is converged to about 0.3% by its stress, with any steps made between relaxations in fixed cells.", "The space group and the ground state are the bulk crystal's, as are the sizes of the errors in the later notes, though their warnings about the method hold for the layer too."], "caution": "Some of these results are doubtful; see the notes after them.", "values": {"exfoliation_energy_meV_per_Å2": 49.2, "exfoliation_energy_meV_per_atom": 152, "layer_band_gap_eV": 0.0, "layer_states_at_fermi_level_per_eV_per_atom": 0.68, "layer_work_function_eV": [3.08, 2.88], "layer_step_in_vacuum_level_eV": 0.2, "layer_magnetic_order": "ferromagnetic", "layer_net_moment_μB_per_formula_unit": 0.66, "layer_thickness_between_outermost_nuclei_Å": 5.05, "layer_strain_when_freed_percent": 0.2, "layer_spacing_in_the_crystal_Å": 8.98, "shortest_contact_between_layers_Å": 4.54}, "structure": {"free_layer": {"layer_group_in_its_standard_setting": "p3m1", "cell": {"a": 4.232, "b": 4.232, "gamma": 120.0}, "columns": ["element", "x", "y", "height_Å"], "atoms": [["Ba", 0.3333, 0.6667, 2.526], ["Sr", 0.0, 0.0, -2.526], ["Cu", 0.3333, 0.6667, -0.492], ["Cu", 0.6667, 0.3333, -0.13], ["Cu", 0.0, 0.0, 0.366]], "relaxed_in": "r²SCAN+rVV10"}, "bulk_crystal": {"cell": {"a": 4.225, "c": 8.982}, "sites": [["Ba", "1a", 0, 0, 0], ["Sr", "1b", "1/3", "2/3", 0.4268], ["Cu", "1a", 0, 0, 0.6607], ["Cu", "1b", "1/3", "2/3", 0.7488], ["Cu", "1c", "2/3", "1/3", 0.7001]], "relaxed_in": "r²SCAN+rVV10", "starting_structure": "a calculated one from the Open Quantum Materials Database"}}, "ground_state": {"method": "r²SCAN+rVV10", "program": "dft", "energy_above_hull_meV_per_atom": 20, "magnetic_order": "none"}, "notes_on_the_results": {"notes": ["Those differ slightly, which adds to the error of any difference between the runs, and can by itself fail a check.", "Unlike the crystal, the free layer has moments, from a start with parallel spins, which alone was tried.", "The shortest contact between the crystal's layers is Ba–Sr, which may be partly a chemical bond, unlike those in the van der Waals crystals of our tests.", "The remaining notes are on the crystal's structure and ground state.", "No moments are counted, by the atomic spheres and the net moment, but the run that gives the ground state's energy is spin-polarised, which the real crystal may not be. Its spin density's absolute value adds up to 0.11 μB per atom. Other results here may be for a state without spin."]}, "run_times": {"this_property": ["r²SCAN+rVV10 single point, 3 runs (5 atoms, 1,352 k-points): 31 to 94 s each on 4 vCPUs, summing to 2.6 min.", "r²SCAN+rVV10 single point (5 atoms, 1,352 k-points): 28 s on 16 vCPUs (AMD EPYC).", "r²SCAN+rVV10 single point, 4 runs (5 atoms, 169 k-points, cell with vacuum): from 39 s to 3.1 min (spin-polarised) on 4 vCPUs, summing to 8.1 min.", "r²SCAN+rVV10 relaxation in a fixed cell, 3 runs (5 atoms, 169 k-points, spin-polarised, cell with vacuum): from 58 s (3 steps) to 86 s (4 steps) on 16 vCPUs (AMD EPYC), summing to 3.6 min.", "r²SCAN+rVV10 single point with band energies (5 atoms, 169 k-points, bands at 115 k-points, spin-polarised, cell with vacuum): 59 s on 16 vCPUs (AMD EPYC).", "Together these used 2.1 vCPU-hours."]}}